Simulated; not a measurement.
{"formula": "RuP2", "space_group": "Pnnm", "property": "surface energy and band edges", "of": {"face": "(1 1 0)", "termination": "P, with P at 0.98 Å and 2 Ru at 1.79 Å beneath it as cut"}, "method": {"name": "r²SCAN on a slab, with HSE06 for the band edges that are marked so", "program": "dft", "known_error": "In our tests on ten faces, ionisation energies were on average 0.4 eV off in HSE06 and 0.8 in r²SCAN, and up to 1.1 and 1.7 too low (MgO), and seven faces' affinities 0.3 and 0.4 eV off on average, and up to 0.9 and 1.2; the surface energy is untested."}, "notes": ["The band edges given are the crystal's own.", "Broken P–P bonds may be left dangling, and a face that rebonds can have a far lower energy and other band edges.", "The surface stress is rough: in our test on one face of a metal, it went from 0.8 to 1.9 N/m with the mesh and the thickness.", "The cut breaks 8.8 P–P (2.24 Å) and 8.8 Ru–P (2.36 Å) bonds per nm², for the two new faces together.", "The slab is bare and stoichiometric. A learned potential (PET-OMat) chose its cut and starting positions, from which r²SCAN relaxed it, with its middle held. A reconstruction may have been missed."], "caution": "Some of these results are doubtful; see the notes after them.", "structure": {"cell": {"a": 5.116, "b": 5.902, "c": 2.896}, "sites": [["Ru", "2a", 0, 0, 0], ["P", "4g", 0.1628, 0.3736, 0]], "relaxed_in": "r²SCAN", "starting_structure": "a measured one from the Crystallography Open Database", "slab": {"atoms": 36, "thickness_A": 23.2, "surface_cell": {"a": 2.9, "b": 7.81, "gamma": 90.0}}}, "values": {"surface_energy_J_per_m2": 2.01, "ionisation_energy_eV": 5.67, "electron_affinity_eV": 5.05, "ionisation_energy_hse06_eV": 6.09, "electron_affinity_hse06_eV": 5.03, "work_function_eV": 4.87, "gap_at_face_eV": 0.0, "tensile_surface_stress_averaged_over_directions_N_per_m": 2.1, "outer_atoms_move_out_from_slab_middle_A": {"P": -0.59}}, "ground_state": {"method": "r²SCAN", "program": "dft", "energy_above_hull_meV_per_atom": 0, "magnetic_order": "none"}, "notes_on_the_results": {"notes": ["Relaxing moves P atoms by up to 1.2 Å, so the values are of a face that has rearranged, and may no longer end as it was cut.", "The face has states of its own at the Fermi level. Moments or a larger reconstruction could open a gap and lower the energy.", "In the slab's middle the Fermi level lies 0.2 eV above the crystal's gap. In a thick crystal, charge would pass between the face and the inside and bend the bands, so the ionisation energy and the affinity may be too high by about as much.", "The band edges in HSE06 rest on its gap for the crystal, of 1.06 eV. In our tests on eight semiconductors of Ru or Ir, HSE06's gaps were 0.3 eV wider than measured on average, and r²SCAN's were the nearer in six.", "HSE06 was run on a mesh that is coarse for a slab with no gap, so its band edges are less sure.", "The remaining notes are on the crystal's structure and ground state.", "At its size, the gap in r²SCAN is typically 20 to 40% too narrow, by our tests, and can be under half the real one."]}, "run_times": {"this_property": ["The learned potential PET-OMat, first guess at the structure, which DFT may not use (6 atoms): 17 s on 4 vCPUs (AMD EPYC).", "The learned potential PET-OMat, screening and relaxations of candidate slabs, 3 runs (at most 128 atoms): from 28 s (1 face) to 3.5 min (14 faces) on 16 vCPUs, summing to 4.5 min.", "r²SCAN relaxation in a fixed cell, 8 runs (cell with vacuum): from 14 s (24 atoms, 24 k-points, 6 steps) to 35 s (42 atoms, 49 k-points, 4 steps) on 16 vCPUs (AMD EPYC), summing to 3.0 min.", "r²SCAN single point, 5 runs: from 13 s (6 atoms, 2,600 k-points) to 50 s (42 atoms, 100 k-points, cell with vacuum) on 16 vCPUs (AMD EPYC), summing to 2.8 min.", "r²SCAN single point, 7 runs: from 10 s (6 atoms, 360 k-points) to 68 s (24 atoms, 60 k-points, cell with vacuum) on 4 vCPUs (AMD EPYC), summing to 3.4 min.", "HSE06 single point with band energies (6 atoms, 250 k-points, bands at 5 k-points): 17 s on 16 vCPUs (AMD EPYC).", "r²SCAN single point with band energies (6 atoms, 250 k-points, bands at 1 k-point): 8 s on 4 vCPUs (AMD EPYC).", "r²SCAN single point with band energies (24 atoms, 60 k-points, bands at 43 k-points, cell with vacuum): 41 s on 16 vCPUs (AMD EPYC).", "HSE06 single point, 3 runs (cell with vacuum): from 2.2 min (18 atoms, 24 k-points) to 19 min (30 atoms, 16 k-points) on 16 vCPUs (AMD EPYC), summing to 25 min.", "Together these used 9.8 vCPU-hours.", "These runs were for 3 cuts of its faces together."]}}